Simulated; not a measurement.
{"title": "Condensation, on β-Si₃N₄(0001) with 6.0 NH₂ and 6.0 NH per nm²: first SiCl₄ binds at N–H and loses Cl as HCl; then NH₃ replaces the grafted group's Cl with NH₂, releasing HCl (three times); and in this step the grafted group loses NH₂ as NH₃ to another N–H", "sort": "condensation", "process": "Steps of this sort occur in a film's cross-linking during atomic layer deposition. These molecules and this surface are one of many combinations that were calculated for comparison, and need not be a working process.", "equation": "N–H* + N–Si(NH₂)₃* → (N)₂Si(NH₂)₂* + NH₃", "notation": "A star marks what is bound to the surface. The atoms before a grafted atom count the surface's hydrogens that its ligands have taken, and it may be bonded to more.", "surface": "β-Si₃N₄(0001) with 6.0 NH₂ and 6.0 NH per nm², carrying the product of N–H* + SiCl₄ → N–SiCl₃* + HCl, and then of N–SiCl₃* + NH₃ → N–SiCl₂(NH₂)* + HCl, and then of N–SiCl₂(NH₂)* + NH₃ → N–SiCl(NH₂)₂* + HCl, and then of N–SiCl(NH₂)₂* + NH₃ → N–Si(NH₂)₃* + HCl. Its Si atom is bonded to one NH of the face's own", "molecules": ["SiCl₄, silicon tetrachloride", "NH₃, ammonia"], "series": [{"series": "on several surfaces: first SiCl₄ binds at X–H and loses Cl as HCl; then NH₃ replaces the grafted group's Cl with NH₂, releasing HCl (three times); and in this step the grafted group loses NH₂ as NH₃ to another X–H", "what_changes": "the surface", "here": "β-Si₃N₄(0001) with 6.0 NH₂ and 6.0 NH per nm²"}, {"series": "on β-Si₃N₄(0001) with 6.0 NH₂ and 6.0 NH per nm²: first MCl₄ binds at N–H and loses Cl as HCl; then NH₃ replaces the grafted group's Cl with NH₂, releasing HCl (three times); and in this step the grafted group loses NH₂ as NH₃ to another N–H", "what_changes": "the central atom M", "here": "Si"}], "method": {"slab": "The slab was cut from the bulk crystal, with five atomic planes. Its lowest layers are held at the bulk's places, and their cut bonds are capped with H. Its top was annealed with the learned potential PET-MAD-S 1.6, and r²SCAN+rVV10 then chose among several forms. The cell has r²SCAN+rVV10's own lattice constants. The crystal's own narrow channels run straight through the slab, to its held back. For this record DFT relaxed all but the 60 held atoms of the slab's 168 (Si₄₆N₇₂H₅₀), in a periodic cell of 13.16 by 13.16 Å at 120° (1.50 nm²) that is 25 Å high. Any DFT that went into making the slab beforehand, as for its lattice constants, was done in our DFT code, another plane-wave PAW code.", "dft": "Plane-wave PAW DFT in VASP 6.6.1, with a cutoff of 500 eV, the Γ point alone, Gaussian smearing of 0.01 eV and a dipole correction. Each gas is one molecule in a box, at the same cutoff. The PAW datasets are VASP's H_GW, N_GW_new and Si, whose projectors are applied in real space on slabs. Structures were converged on r²SCAN+rVV10's own forces, to 0.03 eV/Å unless a doubt says otherwise, by our optimiser, in which a learned potential only chooses the next point. Each energy is then a single point from a fresh start, with its total moment held at a whole number. Where a closed shell on a slab had orbitals that polarise easily, or a narrow gap, a start with opposed moments was tried too, and a triplet if that won, if the gap was narrow or, in r²SCAN+rVV10, if one atom had filled and empty levels close together. A molecule with a small gap was tried at other total moments. Other methods began from r²SCAN+rVV10's moments, and on a slab kept an open shell's total. The lowest state is given, and that search can miss a lower one. The values in HSE06-D3(BJ), rev-vdW-DF2 and RPBE are such single points on r²SCAN+rVV10's structures, and not those methods' own minima or saddles. RPBE has no dispersion term, so can put a state that dispersion binds, as it does a large adsorbed molecule, far too high. Short launches in RPBE start each run, seed its spins, and print the charges of r²SCAN+rVV10's orbitals, which they then hold still. Their energies and forces, of which VASP can warn, aren't used.", "search": "Paths were searched with the potential PET-MAD (PET-MAD-S 1.6, learned from r²SCAN without spin), with D3(BJ) added. From 21 choices of reacting atoms it relaxed 160 poses with the bonds half made, tried to climb from 32 of them to saddles, and drove the bonds from 20 other starts, and found 35 paths, repeats included. The choices were of these sorts: at an NH bonded to two Si, with that group's own hydrogen; at an NH₂ bonded to one Si, with that group's own hydrogen; at an NH bonded to two Si, whose proton is passed on by an NH₂ bonded to one Si; at an NH₂ bonded to one Si, whose proton is passed on by an NH bonded to two Si. A second learned potential made 179 further searches for saddles. The path that is given began as the second potential's proposal. 10 of the lowest paths were then tried in DFT. The record gives one that runs downhill from the gas if there is one, and otherwise the lowest, preferring those without side reactions. Each saddle has a negative curvature in DFT, and was followed down on both sides. A lower path, or another reaction altogether, may exist.", "clusters": "A value “on a cluster” is the slab's in HSE06-D3(BJ), plus the named method's less HSE06-D3(BJ)'s on H15N5Si3, which is cut from each structure around the reacting atoms, with H on its 7 cut bonds. A gas is its own cluster. Those runs are PySCF's, all-electron and scalar-relativistic (X2C), with density fitting and no counterpoise correction. The functionals are in x2c-TZVPPall with added diffuse functions, and the VV10 and rVV10 terms are evaluated on densities that were converged without them. CCSD(T) is on restricted Hartree–Fock orbitals in x2c-TZVPPall, with a frozen core, and without the empty natural orbitals that MP2 and HSE06 hardly fill. MP2 adds those orbitals and the step to x2c-QZVPPall with diffuse functions, without extrapolating. Whatever the cluster leaves out, such as most of a molecule's binding by dispersion, stays the hybrid's. As a test of the cut, the change from r²SCAN+rVV10 to HSE06-D3(BJ) in the barrier differs by 0.05 eV between cluster and slab, or 2% of that value. In six other cases, ωB97M-V's values on a cluster lay a mean 0.07 eV (6%) from its values on the whole slab in our DFT code, mostly binding more, and 0.19 eV (25%) for one adsorption.", "zero_point_terms": "They are harmonic, from the vibrations of 16 atoms at and around the reacting bonds, with all the others held. Each is for r²SCAN+rVV10's own states, and needn't suit a method whose value is between others. DFT's are from central differences of 0.03 Å, which soften the turning of an X–H, so that a free H₂'s or HF's reads up to about 200i cm⁻¹. "}, "known_errors": ["This sort of step hasn't been checked against measurements. Where 17 of our saddles' energies from the gas were set against experiments, mostly for small molecules on silicon and metals, r²SCAN+rVV10 was off by 0.38 eV on average (70% of their mean size), and too low in 16. On the same structures the error was 0.30 eV (55%) in rev-vdW-DF2, 0.28 eV (51%) in RPBE. These checks, and any counts of repeated searches, are from calculations in our DFT code, another code. On our DFT code's structures for 81 cases, VASP's barriers and energies differed from that code's by a mean 0.016 eV in r²SCAN+rVV10 (1.4% of their mean size), by 0.009 eV or less in HSE06-D3(BJ) and RPBE (under 1%), and by 0.031 eV in rev-vdW-DF2 (3%). In the 38 quickest of 64 cases that were repeated whole, r²SCAN+rVV10's values differed by a median 0.013 eV (1%). But three of those searches ended with another path or site, and had values up to fourfold, or 1.5 eV, apart.", "In 97 random steps of this kind, searched with one potential, a second search with twice the tries found a path more than 0.1 eV lower, or one with no barrier, in 16, where barriers averaged 0.9 eV. Three slower ones hadn't ended, and neither search can find a mechanism that wasn't among its routes.", "In our DFT code, a finer k-mesh moved barriers and reaction energies by under 0.01 eV on average (under 1%), and by 0.17 eV at most.", "Energies are electronic ones, extrapolated to no smearing, with no zero-point, thermal or entropy terms and no spin–orbit coupling. They hold for this slab and coverage, and the slab's size wasn't varied for this case."], "doubts": ["Some of these results are doubtful; see the notes after them."], "reacting_bonds": {"site_and_mechanism": "at an NH bonded to two Si, with that group's own hydrogen", "bonds_to_form": ["H128–N166", "Si159–N104"], "bonds_to_break": ["N104–H128"], "bonds_free_to_break_or_stay": ["Si159–N166"]}, "outcome": "One saddle was found on the path.", "values": [{"quantity": "barrier", "definition": "The energy of the saddle less that of the surface before the step. The path itself starts 0.39 eV above the latter, and no barrier between those two was calculated.", "eV": {"r²SCAN+rVV10": 2.09, "CCSD(T) on a cluster": 2.18, "HSE06-D3(BJ)": 2.09, "rev-vdW-DF2": 2.03, "RPBE": 2.47, "ωB97M-V on a cluster": 2.13}, "agreement": "The slab's 3 methods with dispersion span 0.06 eV, or 3% of r²SCAN+rVV10's value.", "zero_point_term_to_add_eV": {"r²SCAN+rVV10": 0.0}}, {"quantity": "reverse barrier", "definition": "The energy of the saddle less that of the path's end.", "eV": {"r²SCAN+rVV10": 0.38, "CCSD(T) on a cluster": 0.48, "HSE06-D3(BJ)": 0.41, "rev-vdW-DF2": 0.39, "RPBE": 0.22, "ωB97M-V on a cluster": 0.43}, "agreement": "The slab's 3 methods with dispersion span 0.03 eV, or 8% of r²SCAN+rVV10's value.", "zero_point_term_to_add_eV": {"r²SCAN+rVV10": -0.09}}, {"quantity": "reaction energy", "definition": "The energy of the products apart less that of the surface before the step. It's negative where the step releases energy. The surface after was relaxed from this path's end, and may not be in its lowest form.", "eV": {"r²SCAN+rVV10": 0.57, "CCSD(T) on a cluster": 0.47, "HSE06-D3(BJ)": 0.5, "rev-vdW-DF2": 0.54, "RPBE": 0.55, "ωB97M-V on a cluster": 0.49}, "agreement": "The slab's 3 methods with dispersion agree on the sign, and span 0.07 eV, or 12% of r²SCAN+rVV10's value. RPBE, without dispersion, has the same sign as r²SCAN+rVV10.", "zero_point_term_to_add_eV": {"r²SCAN+rVV10": -0.07}}, {"quantity": "reaction energy before anything leaves", "definition": "The energy of the path's end less that of the surface before the step.", "eV": {"r²SCAN+rVV10": 1.71, "CCSD(T) on a cluster": 1.71, "HSE06-D3(BJ)": 1.67, "rev-vdW-DF2": 1.64, "RPBE": 2.24, "ωB97M-V on a cluster": 1.7}, "agreement": "The slab's 3 methods with dispersion agree on the sign, and span 0.07 eV, or 4% of r²SCAN+rVV10's value. RPBE, without dispersion, has the same sign as r²SCAN+rVV10.", "zero_point_term_to_add_eV": {"r²SCAN+rVV10": 0.08}}, {"quantity": "desorption energy of what leaves", "definition": "The energy of the products apart less that of the path's end. It includes the surface's relaxation afterwards, and no barrier to it was searched for.", "eV": {"r²SCAN+rVV10": -1.14, "CCSD(T) on a cluster": -1.23, "HSE06-D3(BJ)": -1.17, "rev-vdW-DF2": -1.1, "RPBE": -1.7, "ωB97M-V on a cluster": -1.22}, "agreement": "The slab's 3 methods with dispersion agree on the sign, and span 0.07 eV, or 6% of r²SCAN+rVV10's value. RPBE, without dispersion, has the same sign as r²SCAN+rVV10.", "zero_point_term_to_add_eV": {"r²SCAN+rVV10": -0.15}}], "rate_constants": {"about": "log₁₀ of rates in s⁻¹ over one saddle at one site, by harmonic transition-state theory. Each takes its method's energies, and r²SCAN+rVV10's quantum vibrations of the atoms that the zero-point terms cover, with those under 50 cm⁻¹ raised to that. The spread is that of the methods with dispersion. It isn't the whole error, since tunnelling, other paths, anharmonic motion and the other atoms' entropy are left out. None is given where a barrier is too low for the theory, or from a molecule that the method binds by under 3kT. They haven't been checked against measurements, and aren't rates of growth or etching.", "tables": [{"of": "From the surface before the step over the saddle.", "rates": [{"celsius": 100, "log10_per_second": {"r²SCAN+rVV10": -16.3, "CCSD(T) on a cluster": -17.6, "HSE06-D3(BJ)": -16.3, "rev-vdW-DF2": -15.5, "RPBE": -21.4, "ωB97M-V on a cluster": -16.9}, "spread_in_decades": 2.1}, {"celsius": 200, "log10_per_second": {"r²SCAN+rVV10": -10.4, "CCSD(T) on a cluster": -11.4, "HSE06-D3(BJ)": -10.4, "rev-vdW-DF2": -9.8, "RPBE": -14.4, "ωB97M-V on a cluster": -10.9}, "spread_in_decades": 1.6}, {"celsius": 300, "log10_per_second": {"r²SCAN+rVV10": -6.6, "CCSD(T) on a cluster": -7.4, "HSE06-D3(BJ)": -6.6, "rev-vdW-DF2": -6.1, "RPBE": -9.9, "ωB97M-V on a cluster": -7.0}, "spread_in_decades": 1.3}, {"celsius": 400, "log10_per_second": {"r²SCAN+rVV10": -3.9, "CCSD(T) on a cluster": -4.6, "HSE06-D3(BJ)": -3.9, "rev-vdW-DF2": -3.5, "RPBE": -6.7, "ωB97M-V on a cluster": -4.2}, "spread_in_decades": 1.1}]}]}, "notes": ["A separate search over sites and conformers found no product of this equation alone that lies more than 0.05 eV below this path's.", "HSE06-D3(BJ)'s exact exchange is on VASP's coarser grid (PRECFOCK = Fast). "], "states": {"about": "All of these are r²SCAN+rVV10's, unless a key names another method. An atom's number is its place in the cell, and a bonded neighbour is any atom within about 1.3 times the sum of the covalent radii, which at a saddle can be a mere contact. Energies count from the surface before the step, with any arriving gas far away. An imaginary wavenumber is from DFT's curvature along a direction that the optimiser's model gave, so its size is roughly a lower limit. Stiff vibrations are the harmonic ones above 1300 cm⁻¹, of the atoms around the reacting bonds alone. A slab's gap and edges are those of the whole thin slab at its k-points, surface states and underside included, so they aren't the material's own. Where a molecule has no bound empty level, its LUMO is a state of its box. The dipole is the whole cell's, and is positive where its positive end is on top. Bader's charges are from VASP's smooth valence density, in basins that critic2 found, and in tests lay up to 0.23 e from those of our DFT code (about 6% of Si's, and 10% of H's). ", "in_order": [{"state": "the surface before the step", "is": "a minimum", "energy_eV": 0.0, "lengths_Å": {"H128–N166": 3.57, "Si159–N104": 4.1, "N104–H128": 1.02, "Si159–N166": 1.72}, "bonded_neighbours_Å": {"N104": "H128 1.02, Si91 1.71, Si68 1.71", "H128": "N104 1.02", "Si159": "N134 1.71, N163 1.72, N166 1.72, N160 1.73", "N166": "H168 1.01, H167 1.01, Si159 1.72"}, "bader_charges_e": {"N104": -2.02, "H128": 0.47, "Si159": 3.1, "N166": -1.65}, "gap_eV": {"r²SCAN+rVV10": 3.64, "HSE06-D3(BJ)": 4.11}, "band_edges_from_the_vacuum_eV": {"r²SCAN+rVV10": {"highest_filled": -4.33, "lowest_empty": -0.69}, "HSE06-D3(BJ)": {"highest_filled": -4.95, "lowest_empty": -0.84}}, "dipole_e_Å": 0.68}, {"state": "the path's start", "is": "a minimum", "energy_eV": 0.39, "lengths_Å": {"H128–N166": 3.39, "Si159–N104": 3.67, "N104–H128": 1.02, "Si159–N166": 1.72}}, {"state": "the saddle", "is": "a saddle", "energy_eV": 2.09, "lengths_Å": {"H128–N166": 1.05, "Si159–N104": 3.06, "N104–H128": 1.91, "Si159–N166": 1.82}, "angles_deg": {"N104–H128–N166": 133, "Si159–N166–H128": 96, "H128–N104–Si159": 46, "N166–Si159–N104": 62}, "imaginary_wavenumber_per_cm": 296, "bonded_neighbours_Å": {"N104": "Si91 1.66, Si68 1.66", "H128": "N166 1.05", "Si159": "N134 1.68, N163 1.69, N160 1.71, N166 1.82", "N166": "H168 1.02, H128 1.05, H167 1.06, Si159 1.82"}, "bader_charges_e": {"N104": -2.22, "H128": 0.53, "Si159": 3.11, "N166": -1.58}, "gap_eV": {"r²SCAN+rVV10": 3.19, "HSE06-D3(BJ)": 3.6}, "dipole_e_Å": 1.08}, {"state": "the path's end", "is": "a minimum", "energy_eV": 1.71, "lengths_Å": {"H128–N166": 1.03, "Si159–N104": 2.09, "N104–H128": 2.91, "Si159–N166": 1.88}, "bonded_neighbours_Å": {"N104": "Si91 1.71, Si68 1.73, Si159 2.09", "H128": "N166 1.03", "Si159": "N163 1.72, N134 1.72, N160 1.83, N166 1.88, N104 2.09", "N166": "H168 1.01, H128 1.03, H167 1.08, Si159 1.88"}, "bader_charges_e": {"N104": -2.25, "H128": 0.51, "Si159": 3.09, "N166": -1.57}, "gap_eV": {"r²SCAN+rVV10": 3.64, "HSE06-D3(BJ)": 4.12}, "dipole_e_Å": 0.62}, {"state": "the surface after the step", "is": "a minimum", "lengths_Å": {"Si159–N104": 1.74}, "stiff_vibrations_per_cm": [1558, 1578, 3403, 3524, 3526, 3548, 3628], "bonded_neighbours_Å": {"N104": "Si159 1.74, Si91 1.75, Si68 1.76", "Si159": "N134 1.70, N160 1.72, N163 1.73, N104 1.74"}, "bader_charges_e": {"N104": -2.32, "Si159": 3.1}, "gap_eV": {"r²SCAN+rVV10": 3.72, "HSE06-D3(BJ)": 4.18}, "band_edges_from_the_vacuum_eV": {"r²SCAN+rVV10": {"highest_filled": -4.38, "lowest_empty": -0.66}, "HSE06-D3(BJ)": {"highest_filled": -5.0, "lowest_empty": -0.82}}, "dipole_e_Å": 0.63}, {"state": "the leaving gas", "is": "a molecule of NH₃", "lengths_Å": {"H128–N166": 1.01}, "stiff_vibrations_per_cm": [1663, 1665, 3450, 3570, 3575], "bonded_neighbours_Å": {"H128": "N166 1.01", "N166": "H168 1.01, H128 1.01, H167 1.01"}, "bader_charges_e": {"H128": 0.4, "N166": -1.23}, "homo_lumo_gap_eV": {"r²SCAN+rVV10": 6.21, "HSE06-D3(BJ)": 6.75}}]}, "structures": {"about": "Positions in Å of the reacting groups and the atoms that hold them, with the vacuum along +z. The slab is periodic in its plane, so two bonded atoms may be printed a cell apart. The minima and saddles are r²SCAN+rVV10's.", "the path's start": "Si68 2.67 7.40 11.56; Si91 1.15 5.16 13.01; N104 2.15 6.54 12.94; H128 1.93 7.21 13.69; N134 1.63 8.92 14.52; Si159 2.68 8.69 15.87; N160 3.33 9.99 16.76; N163 4.04 7.94 15.18; N166 1.65 7.89 17.00; H167 1.08 7.13 16.67; H168 2.03 7.67 17.91", "the saddle": "Si68 2.65 7.35 11.64; Si91 1.18 5.22 13.00; N104 2.22 6.51 13.01; H128 2.55 6.07 14.85; N134 1.76 9.11 14.63; Si159 2.80 8.14 15.54; N160 2.85 8.78 17.13; N163 4.30 7.75 14.87; N166 2.18 6.45 15.75; H167 1.16 6.19 15.58; H168 2.57 5.92 16.52", "the path's end": "Si68 2.64 7.38 11.66; Si91 1.18 5.25 13.01; N104 2.18 6.62 13.15; H128 2.91 5.20 15.59; N134 1.74 8.91 14.47; Si159 2.65 7.54 14.97; N160 2.77 8.21 16.67; N163 4.33 7.45 14.61; N166 2.20 5.92 15.81; H167 1.25 5.55 15.45; H168 2.15 6.07 16.81"}, "notes_on_the_results": {"doubts": ["The products apart lie below the path's end, so the surface or the molecule has rearranged, and the desorption energy is no plain binding energy.", "At the path's end what is to leave is still bonded to an overfull atom (Si159–N166). No sound way on from there was found, so a higher saddle may follow."]}, "run_times": ["search for the lowest product with the learned potential PET-MAD and D3(BJ), 5 runs (164 to 170 atoms): 487 to 1,001 s each on 16 vCPUs (AMD EPYC, Intel Xeon).", "first guesses at the step's saddles with the learned potential PET-MAD and D3(BJ), 5 runs (164 to 170 atoms): 473 to 1,138 s each on 16 vCPUs (AMD EPYC, Intel Xeon).", "relaxations with a learned potential, and not DFT, 5 runs (162 to 168 atoms): 24 to 36 s each on one shared H100.", "checks of the proposed structures with the learned potential PET-MAD and D3(BJ), 6 runs (164 to 170 atoms): 46 to 372 s each on 8 vCPUs (AMD EPYC, Intel Xeon).", "search for the step's paths with the learned potential PET-MAD and D3(BJ) (168 atoms): 9,212 s on 16 vCPUs (AMD EPYC).", "searches for saddles and their ends with a learned potential, and not DFT, 3 runs (168 atoms): 27 to 394 s each on one shared H100.", "single points of a molecule or a capped cluster in HSE06-D3(BJ), ωB97M-V, r²SCAN+rVV10, in a triple-zeta basis, in PySCF, 5 runs (4 to 23 atoms): 7 to 166 s each on 8 vCPUs (AMD EPYC).", "CCSD(T) of a molecule or a capped cluster in a triple-zeta basis, with MP2 in a quadruple-zeta one, in PySCF, 4 runs (19 to 23 atoms): 339 to 549 s each on 16 vCPUs (AMD EPYC).", "CCSD(T) of a molecule or a capped cluster in a triple-zeta basis, with MP2 in a quadruple-zeta one, in PySCF (4 atoms): 8 s on 8 vCPUs (AMD EPYC)."]}